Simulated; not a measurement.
{"what": "Modifying a surface, as before an etch: O replaced by 2 Cl, on bare wurtzite ZnO(10-10)", "coverage": "2 exchanges in the cell, which is 1.5 per nm², or 1/4 for each (1×1) cell of the unreconstructed face", "series": "The coverage changes, through 1, 2, 4, 6 and 8 in the cell.", "method": "Plane-wave PAW DFT in our DFT code, with a smooth cutoff centred on 570 eV, a Γ-centred 2×2 mesh, a dipole correction, and Gaussian smearing of 0.02 eV, extrapolated to zero. Slabs and gases were relaxed in r²SCAN+rVV10. RPBE, rev-vdW-DF2 and HSE06 are single points on the r²SCAN+rVV10 structures and lattice, and of those only rev-vdW-DF2 has dispersion. The cell keeps the untreated lattice, so a modified layer can be strained. Energies have no zero-point, thermal or spin–orbit terms, and none is a barrier. Each slab's energy had a search for lower electronic states, spin-polarised ones included (a lighter one in HSE06). Each gas is the lowest of a few shapes, in each functional's own lowest spin, which needn't be the measured ground state.", "starting_surface": "Zn₆₄O₆₄, over 134.1 Å². The slab was cut from the bulk crystal, with 4 bilayers, of which the lowest 2 are held. Its back is bare and relaxed.", "search": "Basin hopping with short anneals, on the learned potentials PET-MAD-XS and PET-MAD-S (1.6), which have no spin, tried 7,985 structures, with the added atoms on the surface, in its bonds and beneath it. The lowest structures with other added elements were also tried here, first on a learned potential. The structure shown was missed by this coverage's own search, and made from the lowest with another element in the added one's place. The surface's own atoms could move, but none was added or lost beyond the exchange, which fixes only the net composition. A structure didn't count if a molecule had come off, if two like added atoms had bonded, if one lay among the held atoms, or if it stood over 6 Å above the starting top. DFT calculated 17 of them and relaxed 16, with PET-MAD-S choosing the optimiser's steps. The lowest in this cell needn't be the real surface's form, nor one that it can reach.", "known_errors": "This surface's values haven't been checked against measurements. On elemental metals, r²SCAN+rVV10 overbound 14 measured adatoms by a mean 12% of their bonds (0.41 eV), and RPBE erred by 5%. Against nine measured enthalpies of reactions among main-group gases, the bare electronic energies were off by a mean 2% (0.16 eV) in r²SCAN+rVV10, 8% in RPBE, 5% in rev-vdW-DF2 and 2% in HSE06. Against four of tungsten's fluorides, which also lack spin–orbit coupling, r²SCAN+rVV10 overbound by a mean 7% (0.9 eV). Removal energies haven't been checked against measurements, and aren't etch rates. They can jump by several eV between coverages, with how well the hole heals. Of about 1,600 whose remaining atoms another calculation also reached, a fifth were over 10% lower with the rest in its lowest known form. RPBE's removal energies can be far below the others'. In one test each on Si, TiN and HfO₂, relaxing the slabs in RPBE at its own volume raised them by 1, 5 and 19% (up to 0.65 eV), which closed under a fifth of that difference. A second search, twice as hard and from another seed, ended over 0.05 eV a cell above or below the first in 3 of 78 plain overlayers, and in 33 of 76 rebuilt layers. Those 33 differed by a median 3% of the mean reaction energy (0.04 eV), and four by over 10%. On the same structures and one k-point, VASP differed from our DFT code by a mean 0.7% in both 173 reaction energies (0.01 eV) and 100 removal energies (0.03 eV).", "lowest_structure_in_r²SCAN+rVV10": "The added atoms lie on the surface, and break none of its back bonds.", "reaction_energies_eV (negative is downhill)": [{"reaction": "O(surface) + 2 HCl(g) → 2 Cl(surface) + H₂O(g)", "mean_from_the_starting_surface": {"r²SCAN+rVV10": -2.53, "RPBE": -1.85, "rev-vdW-DF2": -2.25, "HSE06": -2.29}, "methods_on_its_sign": "they agree", "mean_from_1_to_2_in_the_cell": {"r²SCAN+rVV10": -2.54, "RPBE": -1.85, "rev-vdW-DF2": -2.26, "HSE06": -2.3}}, {"reaction": "O(surface) + Cl₂(g) → 2 Cl(surface) + 1/2 O₂(g)", "mean_from_the_starting_surface": {"r²SCAN+rVV10": -1.96, "RPBE": -1.3, "rev-vdW-DF2": -1.55, "HSE06": -1.63}, "methods_on_its_sign": "they agree"}], "taking_off_an_atom": {"about": "The energy to take one atom of the surface into the gas, alone or with ligands from within 5 Å. PET-MAD-S ranked up to 12 unlike atoms that have enough within that reach, mostly with only their own and the nearest others, and DFT relaxed what the easiest of those left behind. That had no further search, so each value is an upper bound on its reaction's energy in this cell. A lone atom was taken from a modified site. Bonds and moves are net changes, since a like atom can drop into the hole. Only these products were tried.", "from_this_surface": [{"leaves_as": "ZnCl₂(g)", "its_unpaired_electrons_in_r²SCAN+rVV10": 0, "energy_eV": {"r²SCAN+rVV10": 3.94, "RPBE": 1.77, "rev-vdW-DF2": 3.19, "HSE06": 2.99}, "methods_on_the_sign": "they agree", "bonds_cut": {"Zn–O": 2, "Zn–Cl": 3}, "its_ligands": "It had 2 of its 2 ligands already.", "atoms_tried": 4, "largest_move_of_the_rest_Å": 0.36}]}, "the_modified_layer": {"about": "All in r²SCAN+rVV10, as means over each group. For the surface's own atoms, two numbers are the values before and after the modification. Bonds are judged by distance. A back bond joins two of the starting surface's atoms, other than H and terminal groups, and counts as broken once it's 25% longer or another atom has gone into it. ICOHP (more negative for a stronger covalent bond, and not a bond energy) and the bond order ICOBI come from our DFT code's own, still provisional projection, and compare only between bonds of the same elements. Bader's charges are left out where their basins are in doubt. Löwdin's depend on the projection, and show only trends.", "added_atoms": [{"atoms": "2 Cl, bonded to 2 Zn", "height_over_those_Å": 1.75, "Bader_charge_e": -0.6, "Löwdin_charge_e": -0.57, "Cl–Zn": {"length_Å": 2.346, "range_Å": [2.31, 2.38], "ICOHP_eV": -1.71, "ICOBI": 0.28}}, {"atoms": "2 Cl, bonded to 3 Zn", "height_over_those_Å": 1.09, "Bader_charge_e": -0.63, "Löwdin_charge_e": -0.58, "Cl–Zn": {"length_Å": 2.394, "range_Å": [2.33, 2.49], "ICOHP_eV": -1.35, "ICOBI": 0.19}}], "lowest_and_highest_added_atom_over_the_starting_top_Å": [0.52, 1.85], "mean_distance_to_the_nearest_like_added_atom_Å": {"Cl": 3.44}, "the_surface's_atoms": [{"atoms": "6 Zn, bonded to 1 Cl of the added atoms", "rise_Å": 0.06, "Bader_charge_e": [1.27, 1.26], "change_of_Löwdin_charge_e": -0.02, "back_bonds_an_atom": {"before": 3.7, "kept": 3.0, "lost_in_the_exchange": 0.7}, "kept_back_bonds": {"to": "O", "length_Å": [1.946, 1.942], "ICOHP_eV": [-2.12, -2.13], "ICOBI": [0.27, 0.27]}}, {"atoms": "2 Zn, bonded to 2 Cl of the added atoms", "rise_Å": 0.48, "Bader_charge_e": [1.24, 1.26], "change_of_Löwdin_charge_e": -0.02, "back_bonds_an_atom": {"before": 3.0, "kept": 2.0, "lost_in_the_exchange": 1.0}, "kept_back_bonds": {"to": "O", "length_Å": [1.912, 1.946], "ICOHP_eV": [-2.2, -2.01], "ICOBI": [0.288, 0.264]}}], "broken_back_bonds_in_the_cell": 0}, "levels_eV": {"about": "The edges are the highest filled and lowest empty levels on the mesh, from the vacuum over the top face. The whole slab's are often states of its untreated back, so the upper half's take only levels with a third or more of their weight above about the starting slab's middle, and can jump by 1 eV or more as a level crosses that share. They are a thin slab's, which may be surface states, and aren't the bulk's ionisation energy or electron affinity.", "edges": {"r²SCAN+rVV10": {"before": {"whole_slab": [-5.91, -4.65], "upper_half": [-5.91, -4.65]}, "after": {"whole_slab": [-6.48, -5.15], "upper_half": [-6.64, -5.15]}}, "HSE06": {"before": {"whole_slab": [-6.7, -4.17], "upper_half": [-6.7, -4.17]}, "after": {"whole_slab": [-7.34, -4.73], "upper_half": [-7.49, -4.73]}}}, "rise_of_the_vacuum_level_over_the_held_atoms'_potential": {"r²SCAN+rVV10": 0.55, "RPBE": 0.56, "rev-vdW-DF2": 0.49, "HSE06": 0.62}}, "other_structures": {"others_that_r²SCAN+rVV10_relaxed_to_within_0.01_to_0.2_eV_a_cell": 6, "some_with_other_sites_or_bonds (which needn't be the next lowest)": [{"r²SCAN+rVV10_energy_above_this_one_eV_a_cell": 0.05, "added_atoms": "2 Cl bonded to 2 Zn; 2 Cl bonded to 3 Zn. Broken bonds of the surface's own: 0. New ones: 2."}, {"r²SCAN+rVV10_energy_above_this_one_eV_a_cell": 0.09, "added_atoms": "3 Cl bonded to 3 Zn; 1 Cl bonded to 2 Zn. Broken bonds of the surface's own: 2. New ones: 2."}]}, "structure": {"about": "Relaxed in r²SCAN+rVV10, in Cartesian Å, and without its 64 deepest atoms.", "cell": [[12.903, 0.0, 0.0], [0.0, 10.392, 0.0], [0.0, 0.0, 29.0]], "added": ["Cl 3.30 7.13 13.17", "Cl 9.75 1.93 13.17", "Cl 8.03 4.60 11.84", "Cl 1.58 9.80 11.84"], "others": ["Zn 8.21 2.15 11.46", "Zn 1.76 7.34 11.46", "Zn 4.70 7.82 11.37", "Zn 11.15 2.62 11.37", "O 11.29 4.51 11.29", "O 4.84 9.70 11.29", "O 4.81 4.47 11.28", "O 11.26 9.67 11.28", "O 8.08 9.78 11.26", "O 1.63 4.59 11.26", "Zn 11.32 7.85 11.01", "Zn 4.87 2.65 11.01", "Zn 8.05 7.95 10.99", "Zn 1.60 2.76 10.99", "O 0.10 7.11 10.48", "O 6.55 1.91 10.48", "Zn 6.42 10.30 10.47", "Zn 12.88 5.10 10.47", "O 6.38 7.17 10.45", "O 12.83 1.98 10.45", "Zn 12.75 0.04 10.42", "Zn 6.29 5.23 10.42", "Zn 9.71 10.35 10.41", "Zn 3.26 5.16 10.41", "Zn 3.34 10.34 10.38", "Zn 9.80 5.14 10.38", "O 3.21 1.91 10.36", "O 9.66 7.10 10.36", "O 3.25 7.12 10.21", "O 9.70 1.92 10.21", "O 0.01 9.73 8.58", "O 6.47 4.54 8.58", "Zn 0.06 7.75 8.56", "Zn 6.51 2.56 8.56", "O 6.45 9.74 8.53", "O 12.90 4.55 8.53", "Zn 6.40 7.79 8.52", "Zn 12.86 2.59 8.52", "O 3.21 9.76 8.51", "O 9.66 4.57 8.51", "O 9.68 9.71 8.50", "O 3.23 4.51 8.50", "Zn 9.68 7.76 8.44", "Zn 3.23 2.56 8.44", "Zn 3.23 7.79 8.42", "Zn 9.68 2.59 8.42", "Zn 8.07 10.36 7.63", "Zn 1.61 5.16 7.63", "Zn 11.30 10.35 7.63", "Zn 4.85 5.15 7.63", "Zn 4.85 10.38 7.62", "Zn 11.30 5.18 7.62", "Zn 1.59 10.38 7.62", "Zn 8.04 5.18 7.62", "O 4.88 1.96 7.60", "O 11.34 7.15 7.60", "O 8.03 7.15 7.58", "O 1.58 1.95 7.58", "O 1.60 7.13 7.55", "O 8.05 1.94 7.55", "O 4.86 7.12 7.54", "O 11.31 1.93 7.54"]}, "run_times": ["r²SCAN+rVV10 relaxation of the starting surface in our DFT code, with other functionals' single points (128 atoms): 846 s on 16 vCPUs (AMD EPYC).", "r²SCAN+rVV10 relaxations of a gas in our DFT code, with other functionals' single points, 5 runs (2 to 3 atoms): 93 to 800 s each on 8 vCPUs (AMD EPYC).", "relaxations with the treatment undone, on the learned potential PET-MAD-S (1.6): 95 s on 16 vCPUs (AMD EPYC 9755).", "HSE06 single points in our DFT code, from r²SCAN+rVV10's states (128 atoms): 46 s on one H200.", "basin hopping on the learned potentials PET-MAD-XS and PET-MAD-S (1.6), 2 runs (130 atoms): 1,394 to 1,453 s each on 16 vCPUs (AMD EPYC).", "r²SCAN+rVV10 relaxations of a coverage's candidates in our DFT code, with other functionals' single points, 2 runs (130 atoms): 1,251 to 3,916 s each on 16 vCPUs (Intel Xeon).", "relaxations with a learned potential, and not DFT, 2 runs (130 atoms): 1 to 2 s each on one shared H100.", "r²SCAN+rVV10 relaxations of the surfaces that products leave behind, in our DFT code, with other functionals' single points (127 atoms): 627 s on 16 vCPUs (AMD EPYC).", "HSE06 single points in our DFT code, from r²SCAN+rVV10's states (130 atoms): 88 s on one H100."]}